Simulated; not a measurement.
{"formula": "Zr6Ga2Al", "space_group": "P-62m", "property": "electric field gradients and quadrupole couplings", "method": {"name": "r²SCAN", "program": "dft", "known_error": "In our tests on 74 crystals, none a known magnet or with a U, 83 quadrupole couplings lay typically 10% from the measured ones, but small ones can be far off, and in four salts with nearly degenerate d orbitals Fe's Mössbauer splittings were mostly 1.6 to 3 times too large."}, "notes": ["The gradients are for atoms at rest. Vzz is the tensor's principal value of largest size. A coupling is the size of eQVzz/h, for the isotope's tabulated quadrupole moment Q (Stone, IAEA, INDC(NDS)-0833, 2021). A site's number counts its element's sites in the structure's order."], "caution": "Some of these results are doubtful; see the notes after them.", "structure": {"cell": {"a": 7.568, "c": 3.808}, "sites": [["Zr", "3f", 0.2674, 0, 0], ["Zr", "3g", 0.598, 0, 0.5], ["Ga", "2c", "1/3", "2/3", 0], ["Al", "1b", 0, 0, 0.5]], "relaxed_in": "r²SCAN", "starting_structure": "a calculated one from the Alexandria database"}, "values": {"sites": {"Zr1": {"Vzz_1e21_V_per_m2": 1.19, "asymmetry": 0.72, "isotope": "91Zr", "quadrupole_coupling_size_MHz": 5.06, "highest_NQR_line_MHz": 1.4}, "Zr2": {"Vzz_1e21_V_per_m2": 2.37, "asymmetry": 0.58, "isotope": "91Zr", "quadrupole_coupling_size_MHz": 10.1, "highest_NQR_line_MHz": 2.86}, "Ga": {"Vzz_1e21_V_per_m2": 6.44, "asymmetry": 0.04, "isotope": "69Ga", "quadrupole_coupling_size_MHz": 26.6, "highest_NQR_line_MHz": 13.3}, "Al": {"Vzz_1e21_V_per_m2": 0.06, "asymmetry": 0.54, "Vzz_axis": "along c", "isotope": "27Al", "quadrupole_coupling_size_MHz": 0.218, "highest_NQR_line_MHz": 0.062}}}, "ground_state": {"method": "r²SCAN", "program": "dft", "energy_above_hull_meV_per_atom": 59, "magnetic_order": "antiferromagnetic"}, "notes_on_the_results": {"notes": ["By Löwdin's projections, Al's p orbital along the axis of Vzz holds 0.83 electrons, and the two across it 0.92 each on average. These counts move charge from anions to cations, so they compare only between sites with like neighbours, and to about 0.03 electron. In our tests an imbalance of under 0.2 electron followed the gradient poorly.", "At Zr1, Zr2 and Ga, a coarser mesh of k-points may change the gradient by up to a quarter, or by 0.04 × 10²¹ V/m² where it is small.", "The gradients are those of the magnetic state, whose order, uneven filling of the orbitals or slight distortion can give a site a gradient or an asymmetry that the structure's symmetry forbids. Where it makes a site's atoms differ, the largest is given. Vzz runs from −0.73 to +1.19 at Zr1 and from +2.06 to +2.37 at Zr2. An NQR line leaves out the hyperfine field of that order, which would split it.", "The remaining notes are on the crystal's structure and ground state.", "DFT often gives a metal weak moments that the real one lacks, so this one's may not be real."]}, "run_times": {"this_property": ["r²SCAN single point with electric field gradients, 2 runs (18 atoms, spin-polarised): 99 s (240 k-points) and 3.0 min (560 k-points) on 16 vCPUs.", "r²SCAN single point (18 atoms, 7×7×7 k-mesh, spin-polarised): 2.1 min on 16 vCPUs (AMD EPYC).", "Together these used 1.8 vCPU-hours."]}}